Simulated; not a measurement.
{"fragment": "WO(OH)Cl2", "formula": "WHO2Cl2", "face": "tetragonal WSi₂(112)", "about": "Part of a network of reactions for the thermal atomic layer deposition of WSi2 on itself. The slab was cut from the crystal at rev-vdW-DF2's lattice (a = 3.226, c = 7.858 Å), and is 8.4 Å thick, with its lowest 57% of atoms held and Si outermost. In rev-vdW-DF2 it had the lowest surface energy of 19 endings of 9 low-index faces that aren't polar, each in its smallest cell, at chemical potentials midway between those of the film's equilibria with its two neighbouring solids. In rev-vdW-DF2's tests of this slab with Cl, CO and an adatom, a finer k-mesh than the energies' moved an energy of adsorption by up to 0.005 eV (0.3%), a wider cell (where the site was the same) by 0.04 eV (2.4%), and more held layers by 0.09 eV (5.5%), where the percentages are of those energies' mean size. Its outer atoms shift off their symmetric places, in patterns that lie within 0.02 eV a cell of one another. The film is taken to be this form of the crystal, though it may grow in another, or be amorphous.", "method": "Plane-wave PAW DFT. rev-vdW-DF2 made the structures and vibrations, from starts that learned potentials proposed, and r²SCAN+rVV10, optB88-vdW and RPBE are single points on those structures. optB88-vdW is close kin to rev-vdW-DF2, so their agreement shows little, and RPBE has no dispersion, so it binds large fragments too weakly. A star marks what is adsorbed. Each fragment is alone in its cell on a clean face, where a film that grows is crowded and rough. Energies are electronic, with no zero-point energy unless they say so. The slab is W24Si60, with its lowest 48 atoms held, in a cell of 1.24 nm² by 25 Å, with a dipole correction. Its k-mesh is 2×2 shifted for structures and 3×3 for energies, which are extrapolated from a Gaussian smearing of 0.2 eV. Each energy had a search for lower electronic states. rev-vdW-DF2's also tested for a magnet, and the other methods have spin only where it found one. Free molecules and solids were relaxed in rev-vdW-DF2 too, in cells and meshes of their own, and each method has one cutoff for them and the slab. Atoms count as bonded within 1.22 times the sum of their covalent radii plus 0.1 Å, and hollows of different stacking aren't told apart. Wavenumbers are with the slab held still, so by the reduced mass the stretch of a bond to one of its atoms is too low, by up to about half where that atom is much the lighter.", "search": "The learned potential PET-MAD relaxed 112 starts, which were made by docking it at random sites. It then tried 96 changes to the lowest. Another learned potential relaxed 144 more starts. DFT relaxed 3 of the proposed structures.", "known_errors": ["Against 9 binding energies of H, O and small molecules on Ru, Rh and Ir, derived from measurements, the mean absolute error was 0.33 eV (29% of the mean size) in rev-vdW-DF2, 0.49 (43%) in r²SCAN+rVV10, 0.33 (29%) in optB88-vdW and 0.29 (25%) in RPBE. In rev-vdW-DF2, all of them were too strong. RPBE's error is mostly that of NH₃ and two alkanes, which it binds too weakly or not at all. In rev-vdW-DF2, 7 differences between them of over 0.2 eV (0.61 on average) were 25% off, and 100% had the right sign. So rev-vdW-DF2 missed our pass mark (0.2 eV and 25%, with differences under 50% off and 85% right in sign). Trends between faces are barely tested. No measured case had a halogen, a precursor or a large ligand, or was on Mo or a compound.", "In all 26 whole reactions that were checked against tabulated enthalpies (of metal halides, carbonyls and RuO₄), all four methods put the way from the gaseous precursor to the film too far uphill, by a mean 1.6 to 1.9 eV a molecule (47% to 57% of the mean size). Their spread doesn't show this error, and how it's shared among the steps is unknown.", "A random 75 early fragments were searched again, about three times as hard and from another seed. In rev-vdW-DF2 that found a state over 0.1 eV lower (3% of a mean formation energy) in 6 of them, by at most 0.8 eV. The larger ones among them had had about 50 to 65 starts on PET-MAD, where later ones have 112."], "first_starts_that_became_something_else_on_PET-MAD": {"WO(OH)Cl* + Cl*": 35, "WOCl2* + OH*": 4, "WO(OH)* + 2 Cl*": 2, "W(OH)* + 2 Cl* + O*": 1}, "formation_energy_eV": {"reaction": "W(solid) + 2 HCl(g) + 2 H2O(g) → WO(OH)Cl2* + 2.5 H2(g)", "rev-vdW-DF2": -3.34, "r²SCAN+rVV10": -3.57, "optB88-vdW": -3.67, "RPBE": -1.87, "range": "1.80 eV, 58% of their mean size (0.33 eV without RPBE)", "signs": "agree"}, "in_rev-vdW-DF2": {"bonded": "W to 5 Si and 2 W; Cl to 1 Si; O to 1 Si; O to 1 Si and 1 W", "bonds_to_the_slab_Å": {"W1–Si(s)": [2.51, 2.6, 2.62, 2.64, 2.65], "W1–W(s)": [3.11, 3.11], "Cl3–Si(s)": [2.2], "O4–Si(s)": [1.75], "O6–Si(s)": [1.71], "O6–W(s)": [2.11]}, "own_bonds_Å": {"W1–Cl2": 2.45, "W1–Cl3": 2.68, "W1–O4": 2.28, "O4–H5": 0.99, "W1–O6": 2.1}, "bader_charge_e": -2.37, "bader_charges_e": {"W1": 0.98, "Cl2": -0.6, "Cl3": -0.65, "O4": -1.34, "H5": 0.59, "O6": -1.35}, "work_function_eV": {"clean": 4.63, "with_it": 5.03}, "d_band_centre_of_the_bonded_atoms_when_clean_eV": -0.31, "largest_move_of_a_slab_atom_Å": 1.51, "poses_and_their_eV_above_it_on_the_structures_mesh": [["W to 5 Si and 2 W; Cl to 1 Si; O to 1 Si; O to 1 Si and 1 W", 0.0], ["W to 5 Si and 2 W; Cl to 1 Si; O to 1 Si; O to 1 Si and 1 W", 0.07], ["W to 2 Si and 1 W; O to 1 Si (×2)", 0.11]], "structure_Å": "W1 0.00 0.00 0.67; Cl2 0.36 1.53 2.55; Cl3 0.69 -2.03 2.27; O4 -2.03 0.20 1.69; H5 -1.79 0.88 2.37; O6 2.02 0.48 0.38; Si(s) -0.08 -0.04 -1.84; W(s) 2.32 -0.89 -1.20; W(s) -0.87 2.34 -1.18; Si(s) -1.64 -1.68 -0.53; Si(s) 1.49 1.87 -0.48; Si(s) 0.73 -2.45 0.11; Si(s) -2.42 0.76 0.08"}, "notes_on_the_results": {"doubts": ["It moves an atom of the slab by 1.51 Å, so it doesn't simply lie on the face as that was cut."]}, "run_times": ["a search for a fragment's poses with the learned potential PET-MAD (90 atoms): 830 s on 16 vCPUs (AMD EPYC).", "relaxations with a learned potential, and not DFT (90 atoms): 28 s on one shared H100.", "rev-vdW-DF2 relaxation of a slab, 4 runs (84 to 90 atoms): 26 to 194 s each on 16 vCPUs (AMD EPYC).", "rev-vdW-DF2 single point on a slab, with a search for lower electronic states, 3 runs (84 to 90 atoms): 16 to 287 s each on 16 vCPUs (AMD EPYC).", "r²SCAN+rVV10 single point on a slab, with a search for lower electronic states, 2 runs (84 to 90 atoms): 82 to 176 s each on 16 vCPUs (AMD EPYC).", "optB88-vdW single point on a slab, with a search for lower electronic states, 2 runs (84 to 90 atoms): 29 to 58 s each on 16 vCPUs (AMD EPYC).", "RPBE single point on a slab, with a search for lower electronic states, 2 runs (84 to 90 atoms): 19 to 32 s each on 16 vCPUs (AMD EPYC).", "rev-vdW-DF2 force constants of an adsorbate by finite differences in the DFT code (90 atoms): 543 s on 16 vCPUs (AMD EPYC)."]}